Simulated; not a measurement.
{"subject": "A step of wet etching: the Ga–N bond of Ga(OH)F(H₂O)–NHGa(OH)₂(H₂O), attacked in water by H₂O₂, keeping its O–O bond, with 3 further water molecules", "context": "The cluster is a free molecule that stands for one site of GaN, with no lattice to hold it. A metal starts with at most four neighbours here, fewer than it has in many solids, and so may react far more easily than its film. Its levels include its uptake of water, which is taken to be fast, so they aren't like for like with a nonmetal's. It can take up only the case's own few waters, which it shares with any second metal, so it may still have too few. The etchant is met in peroxide baths. Clusters and etchants are crossed systematically, so this needn't be a workable etch, and one step's rate isn't a film's etch rate.", "cluster_smiles": "[OH][Ga]([OH])(<-[OH2])[NH:2][Ga:1]([OH])(<-[OH2])[F]", "etchant_smiles": "[OH:3]O", "numbered_atoms": "1 is the centre, 2 leaves it, and 3 or an atom like it attacks. Protons on N, O, S and halogens are free to move, so the names are of the starting forms.", "total_charge": 0, "method": {"search": "A learned potential (OrbMol-v2), with a correction for the solvent that we fitted to DFT, searched at random for the complexes, intermediates and saddles, with protons passing directly or by way of the other molecules. It kept only paths on which the named etchant breaks the named bond, though a water may bind the centre too, and which leave the cluster's other bonds whole. So an attack by another of the molecules, on another bond or on a capping group may be faster. It also left out structures with a further bridge to a metal, which can be much lower. Most of that search ran on a quicker network that we taught to copy the potential, which then refined the lowest. A second search tried more of the waters on each metal, and other ways of sharing them and their protons, at the minima and saddles of the likelier paths, and a third did so again at those that then seemed to decide the barrier. DFT converged those that seemed clearly lower, and ωB97M-V chose among them. B3LYP-D4 binds each of a metal's ligands about 10 kJ/mol more weakly than ωB97M-V. That, and its liking for H₃O⁺, were then allowed for in choosing those forms, the paths and the side wells. All structures are closed shells, so no path by way of radicals, or of the solid's own electrons and holes, was searched.", "structures_and_vibrations": "B3LYP-D4 in PySCF, in a C-PCM continuum of water with SMD's radii (but at least 2 Å for metals), then converged the lowest candidates, followed each saddle downhill to both its ends by relaxations in short steps, and gave the vibrations, by differences of its forces. Its basis is def2-SVP on H to F, and def2-TZVP on heavier atoms without the main groups' f functions, with diffuse functions on N, chalcogens and halogens. Every structure, vibration and energy here is from DFT or beyond. ", "energies": "Final energies are single points by PySCF, in the def2-TZVPD basis with density fitting, in SMD's continuum of water at 25 °C, with SMD18's radii for Br and I and at least 2 Å for each metal. Elements past Kr have def2's scalar-relativistic core potentials, and there is no other relativity, no spin–orbit coupling and no counterpoise correction. The second continuum is C-PCM, with 1.2 times the van der Waals radii (1.32 Å for H, and at least 2.4 Å for metals) and no surface tensions. The values in a vacuum are on the same structures. There most ions with two or more negative charges don't bind their last electrons, which only the basis holds in. CCSD(T) is a composite estimate of its basis limit in a vacuum, with ωB97M-V's solvation energy added: Hartree–Fock in quadruple zeta, MP2's correlation extrapolated from triple and quadruple zeta (both by PySCF), and Psi4's DLPNO-CCSD(T) less its local MP2 in triple zeta, with its normal cut-offs, but for a tight one on pairs and looser ones on triples. The bases are jun-cc-pV(n+d)Z for H, B to F and Al to Cl, cc-pwCVnZ for the d block, and aug-cc-pwCVnZ less its highest diffuse shell for the heavier p block, with core potentials from Cu on. The d block's outer cores and the heavier p block's d shells are correlated, and other cores are frozen. On 14 small reactions of ours, the local approximation was 0.014 eV (0.6% of their mean size) from canonical CCSD(T) on average, and at most 0.04 eV (3%), and bound every complex a little too weakly.", "charges_and_bond_orders": "Charges, Wiberg's bond orders (both in intrinsic atomic orbitals) and frontier levels are ωB97M-V's in SMD. Atoms are numbered by their lines in that point's own structure, and angles are in degrees.", "free_energies": "A free energy adds to each method's energy the zero-point and thermal terms of a rigid rotor and harmonic oscillator, with Grimme's free-rotor entropy for soft modes, at 1 mol/L. Each state is the lowest arrangement that was found for it, with no symmetry number or entropy of conformers, so values are for one bond. Changes of conformer and of hydrogen bonds, the moves of protons away from an intermediate's centre or within the reactants' and products' complexes, and a metal's uptake of water are all taken to be fast.", "barriers_and_rates": "The barrier is the largest rise in free energy along the path, from the separate reactants, their complex, or any intermediate that is reached before that rise's top. B3LYP-D4, with estimated thermal terms, judges which minima off the path are so reached. But where such a minimum seemed deep enough to raise the barrier, and its way in lay within about 30 kJ/mol of that top, ωB97M-V at 25 °C settles it for all methods. Every method's barrier is along the path that is lowest by ωB97M-V, which needn't be its own lowest. Rates are Eyring's, with no tunnelling or recrossing. The continuum is that of pure water at 25 °C at every temperature, which is a rough stand-in for a hot or concentrated bath, and its own entropy is counted in the energy. Bringing molecules together costs a gas's entropy here, so a barrier from the separate reactants probably grows too fast with temperature, by roughly 15 kJ/mol in 100 K, and these rates give no reliable activation energy."}, "known_errors": "These calculations missed their check against measurements, in every method. On 31 measured rates of molecules in water, ωB97M-V's barriers are 13 kJ/mol (17%) off on average, which is over a hundredfold in rate. It orders 49 of 53 clearly different pairs of molecules' rates rightly, but its differences are about as far off as the measured ones are large. Against 19 etch rates of Si, Ge and their compounds, each taken as one site's barrier, it's 27 kJ/mol (30%) off, and orders only 16 of 21 clear pairs rightly, so it doesn't predict selectivities. Its 22 activation energies are 30 kJ/mol (51%) too low on average. No molecule tested an oxidation, fluoride's attack on Si, or any bond of Si or Ge but Si–O, and nothing tested HfO₂, ZrO₂, a low-k film or any III–V compound but AlN. For metals, ωB97M-V's barriers are 15 kJ/mol (29%) too low on average for eight exchanges on dissolved Al and Ga. Against nine etch rates of metals' oxides they are 44 (54%) too low, and order only 8 of 14 clear pairs rightly. In our own tests, three new searches in place of the one, with an earlier and less thorough way of following them up, moved 102 barriers by 4 kJ/mol (6%) on average, 13 of them by over 10, and by at most 26. Converging and vibrating the structures again in a triple-zeta basis on every atom moved 21 smaller cases' barriers by 1.2 kJ/mol (1.4%) on average, and by at most 4. The forces leave out the grid's response. Adding it, on a finer grid, moved 34 structures' free energies by 0.3 kJ/mol on average (0.4% of a typical barrier), and by at most 3.", "separate_reactants": {"about": "The zero of every level is the cluster alone at 1 mol/L, and the etchant together with its waters at 1 mol/L, each in the continuum. The cluster's form has NH₂(Ga)(Ga) and OH(Ga) in place of the named form's NH(Ga)(Ga) and OH₂(Ga), since none was found that is clearly lower by ωB97M-V. Its metal has taken up no more water there, so the other levels include any that it then binds.", "cluster": {"centre": "Ga6", "centre's_charge": 1.42, "centre's_neighbours": [{"atoms": "Ga6–N5", "group": "NH₂(Ga), which leaves", "length_ang": 1.97, "bond_order": 0.52, "charge": -0.96, "hydrogen_bonds_accepted": 0}, {"atoms": "Ga6–O7", "group": "OH", "length_ang": 1.871, "bond_order": 0.59, "charge": -0.86, "hydrogen_bonds_accepted": 1, "angle_from_the_leaving_atom": 103}, {"atoms": "Ga6–O8", "group": "OH", "length_ang": 1.834, "bond_order": 0.71, "charge": -0.94, "hydrogen_bonds_accepted": 0, "angle_from_the_leaving_atom": 114}, {"atoms": "Ga6–F9", "group": "F", "length_ang": 1.825, "bond_order": 0.57, "charge": -0.64, "hydrogen_bonds_accepted": 0, "angle_from_the_leaving_atom": 108}], "highest_filled_eV": -10.938, "lowest_empty_eV": 0.304, "imaginary_modes_counted_as_real_per_cm": ["13i"]}, "etchant_with_its_waters": {"molecules": "H₂O₂ + 3 H₂O", "highest_filled_eV": -10.452}}, "mechanism": "binding first: the metal takes a new group, beside its waters or in place of one, and the bond breaks afterwards", "lowest_path_found": [{"point": "the reactants' complex", "molecules": "Ga₂H₁₀NO₆F + H₂O₂ + 2 H₂O", "free_energy_at_25_C_kJ_per_mol": {"ωB97M-V": -4.6, "PBE0-D3(BJ)": -4.6, "r²SCAN-D4": -18.3, "LC-ωPBE-D3(BJ)": 1.9, "ωB97M-V in C-PCM": -11.6}, "energy_without_thermal_terms_by_ωB97M-V_kJ_per_mol": -85.2, "centre": "Ga6", "centre's_charge": 1.37, "centre's_neighbours": [{"atoms": "Ga6–N5", "group": "NH₂(Ga), which leaves", "length_ang": 1.971, "bond_order": 0.53, "charge": -0.96, "hydrogen_bonds_accepted": 0}, {"atoms": "Ga6–O7", "group": "OH₂", "length_ang": 1.955, "bond_order": 0.45, "charge": -0.71, "hydrogen_bonds_accepted": 0, "angle_from_the_leaving_atom": 112}, {"atoms": "Ga6–F9", "group": "F", "length_ang": 1.923, "bond_order": 0.45, "charge": -0.63, "hydrogen_bonds_accepted": 1, "angle_from_the_leaving_atom": 93}, {"atoms": "Ga6–O12", "group": "OH", "length_ang": 1.855, "bond_order": 0.67, "charge": -0.89, "hydrogen_bonds_accepted": 1, "angle_from_the_leaving_atom": 125}, {"atoms": "Ga6–O13", "group": "OH₂", "length_ang": 2.085, "bond_order": 0.35, "charge": -0.72, "hydrogen_bonds_accepted": 0, "angle_from_the_leaving_atom": 91}]}, {"point": "saddle 1", "what": "Between the two ends of its descents, Ga6–O10 forms and H18 moves from O10 to O4.", "unstable_mode_per_cm": "78i", "that_mode_mostly_changes": ["O4–H18", "O10–H18"], "free_energy_at_25_C_kJ_per_mol": {"ωB97M-V": 37.4, "PBE0-D3(BJ)": 36.8, "r²SCAN-D4": 20.7, "LC-ωPBE-D3(BJ)": 44.0, "ωB97M-V in C-PCM": 30.6}, "energy_without_thermal_terms_by_ωB97M-V_kJ_per_mol": -31.7, "centre": "Ga6", "centre's_charge": 1.36, "centre's_neighbours": [{"atoms": "Ga6–N5", "group": "NH₂(Ga), which leaves", "length_ang": 1.975, "bond_order": 0.52, "charge": -0.96, "hydrogen_bonds_accepted": 0}, {"atoms": "Ga6–O7", "group": "OH", "length_ang": 1.859, "bond_order": 0.68, "charge": -0.94, "hydrogen_bonds_accepted": 0, "angle_from_the_leaving_atom": 111}, {"atoms": "Ga6–O8", "group": "OH₂", "length_ang": 1.981, "bond_order": 0.43, "charge": -0.72, "hydrogen_bonds_accepted": 0, "angle_from_the_leaving_atom": 103}, {"atoms": "Ga6–F9", "group": "F", "length_ang": 1.878, "bond_order": 0.5, "charge": -0.62, "hydrogen_bonds_accepted": 1, "angle_from_the_leaving_atom": 109}, {"atoms": "Ga6–O10", "group": "OH(O)", "length_ang": 2.188, "bond_order": 0.3, "charge": -0.38, "hydrogen_bonds_accepted": 1, "angle_from_the_leaving_atom": 89}], "other_changing_bonds": [{"atoms": "O4–H18", "length_ang": 1.342, "bond_order": 0.3}, {"atoms": "O10–H18", "length_ang": 1.109, "bond_order": 0.52}]}, {"point": "intermediate 1", "what": "an intermediate with the bond whole, and a new group other than water on the metal", "molecules": "Ga₂H₈NO₆F + 4 H₂O", "free_energy_at_25_C_kJ_per_mol": {"ωB97M-V": 5.1, "PBE0-D3(BJ)": -3.9, "r²SCAN-D4": -9.1, "LC-ωPBE-D3(BJ)": 6.8, "ωB97M-V in C-PCM": -0.9}, "energy_without_thermal_terms_by_ωB97M-V_kJ_per_mol": -70.1, "centre": "Ga6", "centre's_charge": 1.4, "centre's_neighbours": [{"atoms": "Ga6–N5", "group": "NH₂(Ga), which leaves", "length_ang": 1.955, "bond_order": 0.55, "charge": -0.96, "hydrogen_bonds_accepted": 0}, {"atoms": "Ga6–O7", "group": "OH", "length_ang": 1.841, "bond_order": 0.67, "charge": -0.89, "hydrogen_bonds_accepted": 1, "angle_from_the_leaving_atom": 109}, {"atoms": "Ga6–F9", "group": "F", "length_ang": 1.826, "bond_order": 0.58, "charge": -0.64, "hydrogen_bonds_accepted": 0, "angle_from_the_leaving_atom": 107}, {"atoms": "Ga6–O11", "group": "O(O)", "length_ang": 1.884, "bond_order": 0.56, "charge": -0.54, "hydrogen_bonds_accepted": 1, "angle_from_the_leaving_atom": 112}]}, {"point": "saddle 2", "what": "Between the two ends of its descents, Ga6–N5 breaks.", "unstable_mode_per_cm": "112i", "that_mode_mostly_changes": ["N5–Ga6"], "free_energy_at_25_C_kJ_per_mol": {"ωB97M-V": 62.7, "PBE0-D3(BJ)": 70.4, "r²SCAN-D4": 51.7, "LC-ωPBE-D3(BJ)": 77.0, "ωB97M-V in C-PCM": 53.8}, "energy_without_thermal_terms_by_ωB97M-V_kJ_per_mol": -17.5, "centre": "Ga6", "centre's_charge": 1.37, "centre's_neighbours": [{"atoms": "Ga6–N5", "group": "NH₂(Ga), which leaves", "length_ang": 3.05, "bond_order": 0.1, "charge": -0.99, "hydrogen_bonds_accepted": 1}, {"atoms": "Ga6–O7", "group": "OH", "length_ang": 1.832, "bond_order": 0.7, "charge": -0.94, "hydrogen_bonds_accepted": 0, "angle_from_the_leaving_atom": 70}, {"atoms": "Ga6–O8", "group": "OH", "length_ang": 1.872, "bond_order": 0.57, "charge": -0.84, "hydrogen_bonds_accepted": 2, "angle_from_the_leaving_atom": 81}, {"atoms": "Ga6–F9", "group": "F", "length_ang": 1.841, "bond_order": 0.55, "charge": -0.65, "hydrogen_bonds_accepted": 0, "angle_from_the_leaving_atom": 174}, {"atoms": "Ga6–O10", "group": "O(O)", "length_ang": 1.91, "bond_order": 0.51, "charge": -0.51, "hydrogen_bonds_accepted": 1, "angle_from_the_leaving_atom": 78}]}, {"point": "the products' complex", "molecules": "GaH₄O₄F + GaH₆NO₃ + 3 H₂O", "free_energy_at_25_C_kJ_per_mol": {"ωB97M-V": -7.0, "PBE0-D3(BJ)": -12.9, "r²SCAN-D4": -22.2, "LC-ωPBE-D3(BJ)": -3.1, "ωB97M-V in C-PCM": -13.9}, "energy_without_thermal_terms_by_ωB97M-V_kJ_per_mol": -77.1, "centre": "Ga6", "centre's_charge": 1.42, "centre's_neighbours": [{"atoms": "Ga6–N5", "group": "NH₃(Ga), which leaves", "length_ang": 4.075, "bond_order": 0, "charge": -0.8, "hydrogen_bonds_accepted": 0}, {"atoms": "Ga6–O7", "group": "OH", "length_ang": 1.822, "bond_order": 0.74, "charge": -0.92, "hydrogen_bonds_accepted": 0}, {"atoms": "Ga6–O8", "group": "OH₂", "length_ang": 1.905, "bond_order": 0.5, "charge": -0.74, "hydrogen_bonds_accepted": 0}, {"atoms": "Ga6–F9", "group": "F", "length_ang": 1.838, "bond_order": 0.53, "charge": -0.61, "hydrogen_bonds_accepted": 1}, {"atoms": "Ga6–O10", "group": "O(O)", "length_ang": 1.87, "bond_order": 0.59, "charge": -0.55, "hydrogen_bonds_accepted": 1}], "imaginary_modes_counted_as_real_per_cm": ["68i"]}], "barrier": {"at_25_C_kJ_per_mol": {"ωB97M-V": 67.3, "PBE0-D3(BJ)": 75.0, "r²SCAN-D4": 70.0, "LC-ωPBE-D3(BJ)": 77.0, "ωB97M-V in C-PCM": 65.4}, "range_over_the_methods_kJ_per_mol": 11.6, "that_range_as_percent_of_ωB97M-V's_barrier": 17, "by_ωB97M-V_it_runs": "from the reactants' complex to saddle 2", "its_parts_by_ωB97M-V_kJ_per_mol": {"energy_in_a_vacuum": 104.1, "the_continuum": -36.4, "zero_point_energy": -2.7, "thermal_enthalpy": -1.0, "minus_T_times_entropy": 3.3}, "the_same_rise_by_the_structures'_B3LYP-D4_kJ_per_mol": 74.7}, "rates": [{"celsius": 25, "barrier_by_ωB97M-V_kJ_per_mol": 67.3, "log10_of_the_rate_per_second_with_1_mol_per_L_of_etchant": {"ωB97M-V": 1.0, "PBE0-D3(BJ)": -0.3, "r²SCAN-D4": 0.5, "LC-ωPBE-D3(BJ)": -0.7, "ωB97M-V in C-PCM": 1.3}}, {"celsius": 80, "barrier_by_ωB97M-V_kJ_per_mol": 75.7, "log10_of_the_rate_per_second_with_1_mol_per_L_of_etchant": {"ωB97M-V": 1.7, "PBE0-D3(BJ)": 0.5, "r²SCAN-D4": 2.5, "LC-ωPBE-D3(BJ)": -0.4, "ωB97M-V in C-PCM": 3.0}}], "other_minima": [{"point": "intermediate 2", "what": "an intermediate with the bond whole, and a new group other than water on the metal", "molecules": "Ga₂H₁₂NO₈F + 2 H₂O", "free_energy_at_25_C_kJ_per_mol": {"ωB97M-V": 8.3, "PBE0-D3(BJ)": 15.7, "r²SCAN-D4": -6.9, "LC-ωPBE-D3(BJ)": 19.3, "ωB97M-V in C-PCM": -3.1}, "energy_without_thermal_terms_by_ωB97M-V_kJ_per_mol": -72.3, "centre": "Ga6", "centre's_charge": 1.29, "centre's_neighbours": [{"atoms": "Ga6–N5", "group": "NH₂(Ga), which leaves", "length_ang": 2.036, "bond_order": 0.48, "charge": -0.94, "hydrogen_bonds_accepted": 0}, {"atoms": "Ga6–O7", "group": "OH", "length_ang": 1.911, "bond_order": 0.57, "charge": -0.91, "hydrogen_bonds_accepted": 1, "angle_from_the_leaving_atom": 91}, {"atoms": "Ga6–O8", "group": "OH₂", "length_ang": 2.078, "bond_order": 0.35, "charge": -0.69, "hydrogen_bonds_accepted": 0, "angle_from_the_leaving_atom": 94}, {"atoms": "Ga6–F9", "group": "F", "length_ang": 1.912, "bond_order": 0.46, "charge": -0.63, "hydrogen_bonds_accepted": 1, "angle_from_the_leaving_atom": 176}, {"atoms": "Ga6–O10", "group": "OH(O)", "length_ang": 2.203, "bond_order": 0.28, "charge": -0.38, "hydrogen_bonds_accepted": 0, "angle_from_the_leaving_atom": 88}, {"atoms": "Ga6–O13", "group": "OH₂", "length_ang": 2.032, "bond_order": 0.39, "charge": -0.71, "hydrogen_bonds_accepted": 0, "angle_from_the_leaving_atom": 90}], "imaginary_modes_counted_as_real_per_cm": ["26i"]}], "net_reaction": {"about": "That bond's reaction with the neutral reagent, between separate molecules in the continuum with no explicit water, each at 1 mol/L but for water, which is pure. The form of [OH][Ga]([OH])(<-[OH2])[NH][Ga]([OH])(<-[OH2])[F] that is used has NH₂(Ga)(Ga) and OH(Ga) in place of the named form's NH(Ga)(Ga) and OH₂(Ga), since none was found that is clearly lower by ωB97M-V. The form of [NH2][Ga]([OH])([OH])<-[OH2] that is used has NH₃(Ga) and OH(Ga) in place of the named form's NH₂(Ga) and OH₂(Ga), since none was found that is clearly lower by ωB97M-V. Against eight measured equilibria, ωB97M-V's net reactions are 28 kJ/mol (109%) too favourable for the four in which HF replaces a borate's OH, and 6 (47%) off on average for the rest.", "smiles": "OO + [OH][Ga]([OH])(<-[OH2])[NH][Ga]([OH])(<-[OH2])[F] >> O[O][Ga]([OH])(<-[OH2])[F] + [NH2][Ga]([OH])([OH])<-[OH2]", "free_energy_at_25_C_kJ_per_mol": {"ωB97M-V": 9.2, "PBE0-D3(BJ)": 17.0, "r²SCAN-D4": 9.6, "LC-ωPBE-D3(BJ)": 14.9, "CCSD(T)": 6.3, "ωB97M-V in C-PCM": 14.8}, "energy_without_thermal_terms_by_ωB97M-V_kJ_per_mol": 21.1}, "other_saddles_or_held_points": {"about": "These are the structures' own B3LYP-D4 energies, with no thermal terms, above the reactants' complex. None is on the paths above.", "list": [{"between": ["the reactants' complex", "intermediate 2"], "is_a_saddle": true, "energy_kJ_per_mol": 28.0, "changing_bonds_ang": ["Ga–O 2.71"]}, {"between": ["intermediate 2", "intermediate 1"], "is_a_saddle": true, "energy_kJ_per_mol": 33.5, "changing_bonds_ang": ["O–H 1.22", "Ga–O 2.17", "O–H 1.20"]}, {"between": ["the products' complex", "intermediate 2"], "is_a_saddle": true, "energy_kJ_per_mol": 86.3, "changing_bonds_ang": ["O–H 1.04", "N–Ga 3.10", "O–H 1.48"]}]}, "starts_in_the_search": 10631, "series": ["M(OH)F(H₂O)–NHM(OH)₂(H₂O), in which what changes is the element M", "Ga(OH)F(H₂O)–NHGa(OH)₂(H₂O) with each etchant"], "structures_ang": {"the separate cluster": ["O -1.006 2.679 -1.173", "Ga -0.917 1.040 -0.368", "O -2.308 0.341 0.593", "O -0.546 -0.262 -1.807", "N 0.690 0.874 0.736", "Ga 1.418 -0.942 0.970", "O 1.210 -1.701 -0.728", "O 0.675 -1.863 2.370", "F 3.200 -0.784 1.328", "H -1.899 2.882 -1.491", "H -3.154 0.422 0.128", "H -0.225 0.135 -2.634", "H 0.174 -0.942 -1.479", "H 1.424 1.472 0.338", "H 1.056 -2.658 -0.704", "H 0.492 1.266 1.664", "H -0.283 -1.960 2.257"], "the reactants' complex": ["O 2.568 -0.683 2.714", "Ga 1.052 -0.200 1.783", "O -0.524 -0.302 2.772", "O 1.280 1.546 1.141", "N 0.778 -1.248 0.136", "Ga -0.442 -0.548 -1.245", "O -1.843 0.590 -0.495", "O -1.095 2.735 0.784", "F -1.661 -2.025 -1.070", "O -2.734 -2.201 1.307", "O -2.769 -0.788 1.602", "O -0.196 -0.761 -3.072", "O 0.693 1.193 -1.416", "O 2.252 0.284 -3.467", "H 2.473 -1.552 3.131", "H -0.395 -0.705 3.644", "H -0.982 3.524 0.232", "H 1.392 -0.207 -3.539", "H 1.701 -1.374 -0.294", "H -2.327 0.098 0.229", "H -0.173 2.425 0.997", "H -1.555 1.466 -0.071", "H -2.331 -2.217 0.396", "H 2.293 0.851 -4.251", "H -0.565 -1.602 -3.378", "H 1.427 1.058 -2.065", "H 1.085 1.452 -0.536", "H 0.462 -2.189 0.391", "H -1.899 -0.636 2.112", "H 2.034 2.012 1.530"], "saddle 1": ["O 2.225 -3.141 -1.266", "Ga 1.077 -1.757 -0.912", "O -0.642 -1.829 -1.646", "O 0.767 -1.368 0.906", "N 1.848 -0.050 -1.531", "Ga 0.665 1.504 -1.235", "O 0.205 2.292 -2.854", "O -1.132 0.680 -1.104", "F 1.696 2.938 -0.598", "O 0.673 1.075 0.911", "O 1.925 1.480 1.515", "O -1.187 2.086 2.699", "O -1.793 -2.153 1.667", "O -2.635 0.441 1.016", "H 1.845 -3.997 -1.019", "H -0.642 -2.092 -2.579", "H -0.098 -1.719 1.217", "H 0.696 -0.031 0.993", "H 2.741 0.116 -1.055", "H 0.889 2.919 -3.131", "H -1.670 0.660 -0.245", "H -1.080 -0.288 -1.400", "H 2.074 -0.111 -2.529", "H 2.162 2.218 0.904", "H -0.470 1.831 2.076", "H -1.333 3.032 2.544", "H -2.179 -2.819 1.076", "H -1.958 -2.486 2.564", "H -2.265 1.036 1.708", "H -2.406 -0.469 1.309"], "intermediate 1": ["O 2.611 -1.211 -0.042", "Ga 1.308 -0.112 0.661", "O 1.711 0.745 2.239", "O 0.954 1.334 -0.564", "N -0.338 -1.170 0.657", "Ga -0.967 -1.783 -1.089", "O -2.186 -0.575 -1.756", "O -1.572 1.801 -0.630", "F -1.687 -3.444 -0.847", "O 1.463 -2.847 -1.782", "O 0.453 -1.946 -2.317", "O -0.327 1.902 3.544", "O -2.180 0.865 1.870", "O 1.550 0.417 -2.924", "H 3.425 -0.746 -0.285", "H 2.211 0.175 2.843", "H -0.044 1.584 -0.587", "H -0.219 2.861 3.456", "H -0.206 -1.985 1.266", "H -2.345 -0.680 -2.706", "H -1.861 1.581 0.289", "H -1.852 1.001 -1.148", "H 1.983 -2.247 -1.169", "H 1.044 0.810 -3.652", "H 0.461 1.506 3.080", "H -1.583 1.289 2.541", "H -3.073 0.899 2.243", "H -1.082 -0.603 1.098", "H 1.153 -0.486 -2.779", "H 1.195 1.065 -1.513"], "saddle 2": ["O -0.024 1.361 -0.814", "Ga -1.388 0.869 0.524", "O -2.935 1.838 0.254", "O -2.117 -0.612 -0.790", "N -0.831 -0.510 1.682", "Ga 1.478 -1.806 0.169", "O 1.340 -2.541 1.841", "O 2.007 -0.017 0.013", "F 2.854 -2.740 -0.622", "O -0.010 -2.161 -0.975", "O 0.444 -2.020 -2.347", "O -0.348 0.452 -3.284", "O -0.515 2.353 1.763", "O 1.955 1.538 2.221", "H 0.835 0.884 -0.563", "H -2.930 2.661 0.763", "H -2.350 -0.287 -1.674", "H -1.352 -1.254 -0.919", "H 0.613 -2.048 2.259", "H -0.648 -0.171 2.628", "H -0.226 1.069 -1.752", "H 2.831 0.071 -0.490", "H -1.546 -1.235 1.763", "H 0.261 -2.900 -2.720", "H -0.167 -0.493 -3.079", "H -1.244 0.471 -3.655", "H 0.434 2.106 1.989", "H -0.472 3.230 1.349", "H 2.044 0.910 1.455", "H 2.007 0.983 3.014"], "the products' complex": ["O 0.609 0.275 2.375", "Ga 1.326 1.010 0.814", "O 1.607 -0.412 -0.351", "O 2.806 2.016 1.236", "N -0.142 2.109 0.054", "Ga -1.809 -1.597 -0.252", "O -2.925 -2.986 0.125", "O -0.054 -2.227 0.135", "F -1.706 -1.172 -2.037", "O -2.128 0.067 0.538", "O -2.043 -0.115 1.983", "O 0.586 -0.050 -2.924", "O 0.477 -2.385 2.685", "O 0.484 2.680 -2.754", "H 0.799 0.806 3.163", "H 1.403 -0.195 -1.287", "H 3.268 2.331 0.444", "H -0.246 3.032 -3.284", "H -0.314 2.957 0.602", "H -3.852 -2.705 0.159", "H 0.105 -2.430 1.113", "H 0.669 -1.495 -0.092", "H 0.026 2.391 -0.929", "H -1.079 0.065 2.169", "H 0.931 -0.530 -3.692", "H -0.266 -0.486 -2.693", "H 0.627 -1.401 2.683", "H 1.343 -2.782 2.865", "H -0.996 1.523 0.094", "H 0.495 1.712 -2.942"], "intermediate 2": ["O 1.672 -3.635 1.080", "Ga 0.658 -2.101 1.069", "O -0.892 -2.390 0.048", "O 0.293 -1.375 2.760", "N 1.348 -0.513 0.173", "Ga 0.191 1.158 0.057", "O 1.708 2.287 0.331", "O -1.586 0.099 0.256", "F -0.996 2.656 -0.001", "O 0.022 1.110 2.253", "O 1.203 1.729 2.816", "O -0.530 -1.541 -2.525", "O 0.118 0.974 -1.965", "O -1.673 2.917 -2.541", "H 2.374 -3.592 1.745", "H -1.435 -3.149 0.307", "H -0.398 -1.835 3.259", "H 0.095 0.126 2.558", "H 2.209 -0.215 0.641", "H 1.467 3.212 0.174", "H -1.598 2.980 -1.559", "H -1.512 -0.898 0.134", "H 1.636 -0.763 -0.777", "H 1.621 2.074 1.963", "H 0.192 -2.033 -2.945", "H -0.656 -1.964 -1.638", "H -0.132 0.042 -2.243", "H -0.548 1.593 -2.367", "H -2.581 2.623 -2.711", "H -2.270 0.420 -0.352"]}, "run_times": ["search by a learned potential (OrbMol-v2) plus a model of solvation (30 atoms): 955 s on 32 vCPUs (AMD EPYC).", "convergence of saddles, with the descents to their ends, by B3LYP-D4 in C-PCM water, in PySCF, 8 runs (30 atoms): 838 to 1,546 s each on 16 vCPUs (AMD EPYC, Intel Xeon).", "relaxation of the lowest candidates by B3LYP-D4 in C-PCM water, in PySCF, 9 runs (30 atoms): 146 to 961 s each on 16 vCPUs (AMD EPYC, Intel Xeon).", "search by a learned potential (OrbMol-v2) plus a model of solvation, 10 runs (11 to 30 atoms): 32 to 1,215 s each on 16 vCPUs (AMD EPYC, Intel Xeon).", "vibrations by B3LYP-D4 in C-PCM water, in PySCF, 9 runs (30 atoms): 820 to 1,738 s each on 32 vCPUs (AMD EPYC, Intel Xeon).", "def2-TZVPD single points in PySCF, in four functionals in SMD water, and in ωB97M-V also in C-PCM and a vacuum, 12 runs (30 atoms): 898 to 1,769 s each on 8 vCPUs (AMD EPYC, Intel Xeon).", "relaxation of the lowest candidates by B3LYP-D4 in C-PCM water, in PySCF (17 atoms): 261 s on 8 vCPUs (Intel Xeon).", "vibrations by B3LYP-D4 in C-PCM water, in PySCF (17 atoms): 430 s on 16 vCPUs (AMD EPYC).", "relaxation of the lowest candidates by B3LYP-D4 in C-PCM water, in PySCF, 4 runs (4 to 13 atoms): 19 to 183 s each on 4 vCPUs (AMD EPYC, Intel Xeon).", "vibrations by B3LYP-D4 in C-PCM water, in PySCF, 4 runs (4 to 13 atoms): 13 to 249 s each on 4 vCPUs (AMD EPYC, Intel Xeon).", "search by a learned potential (OrbMol-v2) plus a model of solvation, 2 runs (4 to 10 atoms): 60 to 182 s each on 4 vCPUs (AMD EPYC, Intel Xeon).", "def2-TZVPD single points in PySCF, in four functionals in SMD water, and in ωB97M-V also in C-PCM and a vacuum, 5 runs (4 to 17 atoms): 22 to 381 s each on 4 vCPUs (AMD EPYC, Intel Xeon)."]}